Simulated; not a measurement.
{"formula": "YCo2RuC", "space_group": "P4/mmm", "property": "relaxed structure and formation energy", "method": {"name": "r²SCAN", "program": "dft", "known_error": "On magnetic metals in our tests, it missed measured formation enthalpies by 0.08 eV per atom and volumes by 2% on average. Its competing phases and elements may have used any of our builds. Put on one zero, their energies agreed within 0.13 meV per atom in nine of ten, but about one magnetic run in fifty ended in another state."}, "notes": ["A learned potential took the relaxation's first steps, and DFT finished it. No distortion of lower symmetry was looked for, except any that an order of spins or orbitals brings, so the crystal may be unstable against one.", "The hull is built from a list of measured and predicted phases of these elements, in the same method. Most of those were relaxed by a learned potential and then loosely by DFT, which in a few left the potential's cell as it was.", "In our tests the cohesive energies of 22 transition metals missed by 0.4 eV per atom on average, and a compound carries its elements' errors in proportion.", "The states at the Fermi level are averaged over about 0.1 eV.", "Our list of phases has no other structure of this formula, so none was compared.", "r²SCAN puts the magnetic metals Cr, Fe and Co too low in energy beside many of their compounds, so one that has been made can seem unstable, most of all where that element is among its competing phases. In our tests, the formation energies of CoSb, Co₂P, Zr₂Co, HfCo₂, FeGe, FeSi and Cr₃Si lay about 0.1 to 0.2 eV per atom above measured ones, but those of Pt's alloys with Cr or Fe (CrPt₃, FePt, FePt₃ and Fe₃Pt) lay about as far below.", "r²SCAN can give a metal moments that are too large, or that the real one lacks, and can choose the wrong order."], "structure": {"cell": {"a": 3.961, "c": 4.095}, "sites": [["Y", "1a", 0, 0, 0], ["Co", "2e", 0, 0.5, 0.5], ["Ru", "1c", 0.5, 0.5, 0], ["C", "1d", 0.5, 0.5, 0.5]], "relaxed_in": "r²SCAN", "before_relaxation": {"source": "a calculated one from the Alexandria database", "space_group": "P4/mmm", "cell": {"a": 3.964, "c": 4.118}, "sites": [["Y", "1a", 0, 0, 0], ["Co", "2e", 0, 0.5, 0.5], ["Ru", "1c", 0.5, 0.5, 0], ["C", "1d", 0.5, 0.5, 0.5]]}}, "values": {"formation_energy_eV_per_atom": -0.103, "energy_above_hull_meV_per_atom": 146, "cohesive_energy_eV_per_atom": 5.6, "band_gap_eV": 0.0, "states_at_fermi_level_per_eV_per_atom": 0.44, "unenhanced_sommerfeld_coefficient_mJ_per_K2_per_mol_of_atoms": 1.03, "density_g_per_cm3": 8.27, "volume_Å3_per_atom": 12.85, "magnetic_order": "antiferromagnetic", "kind_of_order_is_decided_in_this_method": true, "net_moment_μB_per_formula_unit": 0.0, "dimensions_of_bonding": 3, "is_polar": false, "nearest_neighbours_Å": {"Co–C": 1.98, "Ru–C": 2.05, "Y–Ru": 2.8}, "neighbours": {"Y": "4 Ru at 2.80 Å and 8 Co at 2.85 Å [cuboctahedron]", "Co": "2 C at 1.98 Å (180° apart), 4 Co at 2.80 Å, 4 Y at 2.85 Å and 4 Ru at 2.85 Å", "Ru": "2 C at 2.05 Å (180° apart), 4 Y at 2.80 Å and 8 Co at 2.85 Å", "C": "4 Co at 1.98 Å and 2 Ru at 2.05 Å [CCo₄Ru₂ octahedron]"}, "shortest_distances_of_other_pairs_Å": {"Y–Y": 3.96, "Ru–Ru": 3.96}, "lowest_mixture_of_other_formulas": [{"formula": "YCoC2", "space_group": "Cc", "share_of_atoms": 0.4, "formation_energy_eV_per_atom": -0.387, "structure_is_by_analogy": true}, {"formula": "YRu2", "space_group": "P6_3/mmc", "share_of_atoms": 0.3, "formation_energy_eV_per_atom": -0.314, "structure_is_from": "the Materials Project"}, {"formula": "Co", "share_of_atoms": 0.3}], "energy_above_that_mixture_meV_per_atom": 146}, "notes_on_the_results": {"notes": ["The formation energy is relative to hcp Y (ferromagnetic in r²SCAN, unlike the real metal; the moments lower that metal by about 40 meV per Y atom), ferromagnetic fcc Co (lower in r²SCAN than its usual form), hcp Ru and graphite."]}, "run_times": {"relaxation_and_ground_state": ["The learned potential PET-OMat, first guess at the structure, which DFT may not use (5 atoms): 8 s on 4 vCPUs (AMD EPYC).", "r²SCAN single point, 12 runs: from 7 s (5 atoms, 686 k-points, light settings) to 51 s (10 atoms, 648 k-points, spin-polarised) on 4 vCPUs (Intel Xeon), summing to 4.4 min.", "r²SCAN single point, 2 runs (20 atoms, spin-polarised, light settings): 13 s (192 k-points) and 14 s (180 k-points) on 16 vCPUs (AMD EPYC).", "r²SCAN relaxation (5 atoms, 588 k-points, spin-polarised, 6 steps): 21 s on 4 vCPUs (Intel Xeon).", "r²SCAN relaxation, 2 runs (spin-polarised): 10 s (5 atoms, 588 k-points, 6 steps) and 20 s (10 atoms, 648 k-points, 5 steps) on 16 vCPUs (AMD EPYC).", "r²SCAN single point (10 atoms, 384 k-points, spin-polarised, light settings): 27 s on 4 vCPUs (Intel Xeon).", "r²SCAN relaxation, with its SCF unconverged (5 atoms, 588 k-points, spin-polarised, 1 step): 2.0 min on 16 vCPUs (Intel Xeon).", "r²SCAN relaxation (5 atoms, 588 k-points, spin-polarised, 2 steps): 64 s on 16 vCPUs (AMD EPYC).", "r²SCAN single point with band energies (10 atoms, 648 k-points, bands at 164 k-points, spin-polarised): 19 s on 16 vCPUs (Intel Xeon).", "Together these used 92 vCPU-minutes."]}}